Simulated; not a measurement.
{"material": "amorphous Be₀.₉Ba₀.₁O₀.₈₆N₀.₁ on monolayer MoSe₂", "family": "amorphous insulators on monolayer channels", "design": {"channel": "MoSe2", "host": "Be", "guest": "Ba", "share": 0.1, "nitrogen": 0.1}, "what": "band alignment of amorphous Be₀.₉Ba₀.₁O₀.₈₆N₀.₁ and monolayer MoSe₂, as the mean of 16 stacks", "method": "A stack is periodic, with one perfect trigonal prismatic sheet of 12 formula units between the two faces of a film of the insulator. The film was melted and quenched alone by the learned potential PET-MAD, with every mass set to 25 u, and four hydrogens on each face, which extra anions balance (two H₂O in an oxide). Restraints kept it within 21 Å, the anions apart, and each hydrogen on an anion near its face. That potential, with D3's dispersion, laid the sheet on the film and set the stack's height. Then r²SCAN+rVV10 relaxed its atoms for up to about eight steps at Γ, and r²SCAN at one other k-point lined up the sheet and the film's middle by the potentials at their atoms. The insulator's edges are medians over 6 cells of the glass alone, which PET-MAD quenched and r²SCAN relaxed. They are from PBE0 with 1/ε∞ of exact exchange, in one snapshot of PET-MAD's zero-point and 300 K vibrations. The sheet is cut from the 2H crystal, as r²SCAN+rVV10 relaxes that. Its edges are the free sheet's in HSE06, each moved as spin–orbit coupling moves r²SCAN's. The code is our DFT code, but for the crystal, the spin–orbit shifts and the glass's ε∞, which are VASP's. The optical permittivity is from r²SCAN in VASP.", "check_against_measurements": {"summary": "This method failed its check, against 20 barriers for holes by photoemission on MoS₂ and WS₂ of one or more layers. A change of insulator was 1.31 eV off (root mean square), where 0.5 was allowed and predicting no change gives 1.28. The values were 1.0 eV off, and the worst, one each of TiO₂ and ZnO, 2.5 eV. Three changes of channel on silica were 0.95 eV off, against 0.57. Six conduction edges by internal photoemission were from 0.4 eV too low to 1.4 eV too high. These figures are from before hydrogen was tethered to the anions in the melt. The channel's gap, which the barrier for electrons subtracts, is unchecked, as are the density, the permittivity and the bonds.", "properties": {}}, "caveats": ["The barriers rest on the dipoles of the film's faces, which the potential and the assumed amount of hydrogen set, and the standard errors leave that out. The potential feels no long-range field, and nothing keeps a film unpolarised. So a stack's barriers are for the film's middle, between faces whose own can differ by 2 eV. An insulator that is grown on a sheet may meet it quite differently, and its screening of the sheet's gap isn't included.", "A stack has a gap if r²SCAN gives it over 0.3 eV at its one k-point. The others are averaged in, and the mean is unsound if they are the majority.", "By our own rule, a cell is partly crystallised if its cations' strongest Bragg peak is over half a perfect crystal's. Glassy ones have 0.15 to 0.4 of it, and some lie between.", "The hybrid's gaps of these glasses can miss those of real films by about 2 eV either way. Silica's is 9.9 eV against a measured 8.9 (Afanas'ev and Stesmans, 2000).", "The quick quench leaves defects in some films, such as molecules of water, or silicon with under four anions."], "percent_of_stacks_with_a_gap": 93.75, "channel_gap_ev": 1.799, "values": {"electron_barrier_ev": 3.432, "hole_barrier_ev": 1.429, "insulator_gap_ev": 6.66, "density_g_cm3": 3.067, "optical_permittivity": 2.891}, "standard_errors_of_sampling": {"electron_barrier_ev": 0.136, "hole_barrier_ev": 0.094, "insulator_gap_ev": 0.092, "density_g_cm3": 0.032, "optical_permittivity": 0.025}, "standard_deviation_between_stacks_ev": 0.336, "with_the_glass_edges_from": {"r2scan": {"electron_barrier_ev": 2.685, "hole_barrier_ev": -0.145}, "hse06": {"electron_barrier_ev": 2.927, "hole_barrier_ev": 0.62}, "dielectric_dependent_pbe0_at_rest": {"electron_barrier_ev": 3.541, "hole_barrier_ev": 1.584}}, "partly_crystallised_but_counted_with_the_rest": {"stacks": "0 of 16", "cells_of_the_glass": "0 of 6"}, "estimate_for_four_sheets": {"how": "No such stack was calculated. Four free sheets' edges are placed by the potentials at their outermost sheet's atoms, in the monolayer's line-up. They are from a 6×6 k-mesh, which can widen the gap by about 0.1 eV.", "electron_barrier_ev": 3.471, "hole_barrier_ev": 1.65, "channel_gap_ev": 1.539}, "definitions": "The barrier for holes is the channel's valence edge less the insulator's, and that for electrons is the insulator's conduction edge less the channel's. By our own rule, the glass's valence edge passes over one filled level for every 20 anions, which in oxides usually puts it 0.2 to 0.7 eV under the highest, and with nitrogen can put it further. Its conduction edge passes over up to as many empty levels that are spread over fewer than ten atoms.", "run_times": ["r²SCAN and HSE06 on the channel in our DFT code, 2 runs (3 to 12 atoms): 10 to 58 s each on 16 vCPUs (AMD EPYC).", "melt, quench and vibrations of the glass with PET-MAD, 6 runs (143 atoms): 3,518 to 4,256 s each on 4 vCPUs (AMD EPYC).", "r²SCAN relaxation of the glass in our DFT code, 6 runs (143 atoms): 93 to 557 s each on 16 vCPUs (AMD EPYC, Intel Xeon).", "levels of the glass in our DFT code, once with HSE06 and twice with dielectric-dependent PBE0, 6 runs (143 atoms): 152 to 284 s each on 16 vCPUs (AMD EPYC, Intel Xeon).", "melt and quench of the film with PET-MAD, 16 runs (184 atoms): 2,862 to 7,077 s each on 4 vCPUs (AMD EPYC).", "relaxation of the sheet on the film with PET-MAD and D3, 16 runs (220 atoms): 398 to 995 s each on 4 vCPUs (AMD EPYC, Intel Xeon).", "r²SCAN+rVV10 relaxation of the stack in our DFT code, 16 runs (220 atoms): 69 to 180 s each on 16 vCPUs (AMD EPYC, Intel Xeon)."]}